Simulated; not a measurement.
{"formula": "C8H7O9Tb", "space_group": "P-1", "property": "band gap", "method": {"name": "HSE06, without phonons or spin–orbit coupling", "program": "our DFT code"}, "notes": ["Real 4f levels can lie within the gap, and absorb light below it.", "Coordinates of k are in the reciprocal axes of the conventional cell.", "The remaining notes are on the crystal's structure and ground state.", "Tb is calculated as trivalent, with its 4f electrons held in the core, so their moment and levels are left out. Its PAW file is pslibrary's, regenerated with an added f projector that was set by agreement with VASP."], "values": {"band_gap_eV": 6.13, "gap_type": "indirect, but nearly direct", "valence_top_at": "Γ", "conduction_bottom_at": "zone-boundary point k = (0, 0, 0.5)", "least_direct_gap_eV": 6.14, "least_direct_gap_at": "zone-boundary point k = (0, 0, 0.5)"}, "structure": {"cell": {"a": 6.96, "b": 7.861, "c": 9.117, "alpha": 68.09, "beta": 86.18, "gamma": 83.62}, "sites": [["Tb", "2i", 0.2426, 0.0097, 0.3667], ["H", "2i", 0.0481, 0.6767, 0.2424], ["H", "2i", 0.2366, 0.7005, 0.0349], ["H", "2i", 0.2553, 0.4669, 0.8983], ["H", "2i", 0.3278, 0.0824, 0.8646], ["H", "2i", 0.3628, 0.4377, 0.581], ["H", "2i", 0.4165, 0.3533, 0.1753], ["H", "2i", 0.5703, 0.2254, 0.2878], ["C", "2i", 0.035, 0.2014, 1.0016], ["C", "2i", 0.0805, 0.2912, 0.828], ["C", "2i", 0.1162, 0.6499, 0.6915], ["C", "2i", 0.202, 0.4591, 0.7909], ["C", "2i", 0.2291, 0.1196, 0.6408], ["C", "2i", 0.2533, 0.1928, 0.7672], ["C", "2i", 0.3605, 0.3704, 0.7098], ["C", "2i", 0.4365, 0.6662, 0.2326], ["O", "2i", 0.0601, 0.3048, 0.2949], ["O", "2i", 0.0677, 0.0841, 0.6105], ["O", "2i", 0.1405, 0.777, 0.9458], ["O", "2i", 0.165, 0.1141, 0.0931], ["O", "2i", 0.2384, 0.7524, 0.601], ["O", "2i", 0.3236, 0.7754, 0.2766], ["O", "2i", 0.38, 0.0982, 0.5609], ["O", "2i", 0.3903, 0.5942, 0.1389], ["O", "2i", 0.4632, 0.2231, 0.2242]], "relaxed_in": "r²SCAN+rVV10", "starting_structure": "a measured one from the Crystallography Open Database"}, "ground_state": {"method": "r²SCAN+rVV10", "program": "our DFT code", "energy_above_hull_meV_per_atom": 125, "band_gap_eV": 4.82, "magnetic_order_without_4f_moments": "none"}, "notes_on_the_results": {"notes": ["The remaining notes are on the crystal's structure and ground state.", "Tb's filled 4f level can really lie above the anions' bands, and narrow the gap greatly. Tb₂O₃'s measured optical gap is 3.8 eV (quoted by Gillen et al., arXiv:1208.0503), while in our test HSE06 gave 5.1 with Tb's 4f shell frozen."], "on_the_method": {"known_error": "In our tests on 19 crystals other than halides to which it gave over 6 eV, HSE06 missed the measured gap, mostly an edge of absorption, by 0.65 eV on average, and was usually too narrow."}}, "run_times": {"this_property": ["Our DFT code, HSE06 single point with band energies (50 atoms, 18 k-points, bands at 6 k-points): 5.5 min on 16 vCPUs (AMD EPYC)."]}}